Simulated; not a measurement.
{"formula": "YV2Ru2", "space_group": "I4/mmm", "property": "Bader charges", "method": {"name": "r²SCAN, with Bader's analysis of the density", "program": "our DFT code", "known_error": "In our tests on over 100 crystals, our DFT code's and VASP's mean charges of an element differed by 0.01 e in the median, and by about 0.3 e at most, in perchlorates, where our DFT code's match a calculation with all the electrons."}, "notes": ["A Bader charge is not an oxidation state: in a salt it's usually smaller, and in an alloy it also counts how the atoms share the space.", "Our own script averages the atoms' charges, and gives any maximum of the density on a bond between two like atoms of a non-metal or metalloid to those atoms.", "Electrons between the atoms, as in an electride, count as an atom's unless the density has a maximum there."], "caution": "The crystal's structure or ground state is in some doubt; see the notes after the results.", "values": {"mean_charges_e": {"Y": 1.71, "V": 0.85, "Ru": -1.7}, "mean_basin_volumes_Å3": {"Y": 15.5, "V": 11.7, "Ru": 24.5}}, "structure": {"cell": {"a": 4.129, "c": 10.312}, "sites": [["Y", "2a", 0, 0, 0], ["V", "4d", 0, 0.5, 0.25], ["Ru", "4e", 0, 0, 0.3746]], "relaxed_in": "r²SCAN", "starting_structure": "a calculated one from the Alexandria database"}, "ground_state": {"method": "r²SCAN", "program": "our DFT code", "energy_above_hull_meV_per_atom": 74, "magnetic_order": "antiferromagnetic", "kind_of_order_is_decided_in_this_method": false}, "notes_on_the_results": {"notes": ["The remaining notes are on the crystal's structure and ground state.", "The magnetic order is undecided, since the lowest states are too close to rank with confidence. DFT often gives a metal weak moments that the real one lacks, so this one's may not be real."]}, "run_times": {"this_property": ["Our DFT code, r²SCAN single point with Bader charges (5 atoms, 972 k-points, spin-polarised): 78 s on 4 vCPUs (Intel Xeon)."]}}